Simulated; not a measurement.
{"formula": "K2MgZr2S6", "space_group": "C2/m", "property": "band gap", "method": {"name": "HSE06, without phonons or spin–orbit coupling, but for the values that name the coupling", "program": "dft", "known_error": "In our tests on 150 semiconductors to which it gave 1 to 4 eV, HSE06 missed the measured gap by 0.3 eV on average, and was up to about 1 eV too narrow in ionic ones."}, "notes": ["Coordinates of k are in the reciprocal axes of the conventional cell."], "values": {"band_gap_eV": 2.48, "gap_type": "indirect", "valence_top_at": "Γ", "conduction_bottom_at": "zone-boundary point k = (0, 1, 0)", "least_direct_gap_eV": 2.94, "least_direct_gap_at": "zone-boundary point k = (0.5, 0.5, −0.5)", "band_gap_with_spin_orbit_eV": 2.44}, "structure": {"cell": {"a": 6.472, "b": 11.231, "c": 7.705, "beta": 105.94}, "sites": [["K", "4g", 0, 0.1643, 0], ["Mg", "2c", 0, 0, 0.5], ["Zr", "4h", 0, 0.3334, 0.5], ["S", "4i", 0.277, 0, 0.3071], ["S", "8j", 0.2329, 0.1696, 0.693]], "relaxed_in": "r²SCAN+rVV10", "starting_structure": "a calculated one from the Alexandria database"}, "ground_state": {"method": "r²SCAN+rVV10", "program": "dft", "energy_above_hull_meV_per_atom": 0, "band_gap_eV": 1.93, "magnetic_order": "none"}, "notes_on_the_results": {"notes": ["The gap with spin–orbit coupling is HSE06's, less the 0.04 eV that the coupling takes from the gap in r²SCAN on this structure."]}, "run_times": {"this_property": ["HSE06 single point with band energies (11 atoms, 36 k-points, bands at 5 k-points): 17 s on 16 vCPUs (AMD EPYC).", "r²SCAN single point, 2 runs (11 atoms): 11 s (40 k-points) and 22 s (180 k-points) on 4 vCPUs.", "r²SCAN single point with band energies (11 atoms, 40 k-points, bands at 108 k-points): 9 s on 16 vCPUs (AMD EPYC).", "r²SCAN single point with band energies (11 atoms, 40 k-points, bands at 45 k-points): 10 s on 4 vCPUs (AMD EPYC).", "r²SCAN+SOC single point with band energies (11 atoms, 40 k-points, with a search for the band edges over many further k-points): 12 s on 16 vCPUs (AMD EPYC).", "Together these used 13 vCPU-minutes.", "Of these, the runs added for a study of the band edges with spin–orbit coupling (methods run: r²SCAN, r²SCAN+SOC) used 8.5 vCPU-minutes.", "A calculation may also rest on runs that weren't added for it."]}}